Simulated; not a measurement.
{"formula": "BaTcO3", "space_group": "P6_3/mmc", "property": "infrared spectrum", "method": {"name": "r²SCAN, from the harmonic vibrations at Γ and the Born charges, with those charges from Berry phases, and with the electronic permittivity in HSE06", "program": "dft", "known_error": "In our tests of r²SCAN on 200 measured infrared and Raman lines of 41 crystals, half of the frequencies were within 1.6% and nine in ten within 7%, soft ones worst, but no intensity was compared with a measurement; none of those tests was on a magnet."}, "notes": ["In our tests HSE06's electronic permittivity was 5% below the measured one in MnO, and 7 to 25% below PBEsol+U's in four oxides.", "By symmetry, the optical modes are 5A1g + 6E1g + 8E2g, seen in Raman spectra alone; 6A2u + 8E1u, seen in infrared spectra alone; and A1u + 2A2g + 6B1g + 2B1u + B2g + 6B2u + 7E2u, seen in neither.", "Only a few kinds of bond are examined in naming a mode's motion, so it may also stretch others.", "The lines are at their harmonic, transverse frequencies. Stability away from Γ wasn't calculated. Intensities are areas, averaged over directions and for a mole of the formula as it's written. A relative one has the largest as 100, and is null where symmetry forbids the line. Brackets give the direction of the field that is absorbed. Only the main shares of the kinetic energy are given.", "The remaining notes are on the crystal's structure and ground state.", "r²SCAN can choose the wrong magnetic order, or give one to a crystal that really has none."], "caution": "The crystal's structure or ground state is in some doubt; see the notes after the results.", "structure": {"cell": {"a": 5.773, "c": 14.093}, "sites": [["Ba", "2b", 0, 0, 0.25], ["Ba", "4f", "1/3", "2/3", 0.0921], ["Tc", "2a", 0, 0, 0], ["Tc", "4f", "1/3", "2/3", 0.6583], ["O", "6h", 0.5109, 0.0218, 0.25], ["O", "12k", 0.1654, 0.3308, 0.5807]], "relaxed_in": "r²SCAN", "starting_structure": "a calculated one from the Materials Project"}, "values": {"infrared_active_lines": 14, "strongest_line_cm-1": 523, "its_intensity_km_per_mol": 2633, "total_intensity_km_per_mol": 6750, "highest_polar_longitudinal_frequency_cm-1": 731, "lines": [{"frequency_cm-1": 66, "symmetry": "E2u", "relative_intensity": null, "raman_active": false, "kinetic_energy": "Ba 54%, Tc 29%, O 17%"}, {"frequency_cm-1": 71, "symmetry": "E2g", "relative_intensity": null, "raman_active": true, "kinetic_energy": "Ba 78%"}, {"frequency_cm-1": 92, "symmetry": "B1g", "relative_intensity": null, "raman_active": false, "kinetic_energy": "Ba 98%"}, {"frequency_cm-1": 94, "symmetry": "B2u", "relative_intensity": null, "raman_active": false, "kinetic_energy": "Ba 95%"}, {"frequency_cm-1": 95, "symmetry": "E1g", "relative_intensity": null, "raman_active": true, "kinetic_energy": "Ba 67%, O 21%"}, {"frequency_cm-1": 97, "symmetry": "A2u (∥ c)", "relative_intensity": 0, "raman_active": false, "kinetic_energy": "Ba 87%"}, {"frequency_cm-1": 100, "symmetry": "A1g", "relative_intensity": null, "raman_active": true, "kinetic_energy": "Ba 97%"}, {"frequency_cm-1": 109, "symmetry": "E1u (⊥ c)", "relative_intensity": 0, "raman_active": false, "kinetic_energy": "Ba 96%"}, {"frequency_cm-1": 112, "symmetry": "B1g", "relative_intensity": null, "raman_active": false, "kinetic_energy": "Ba 99%"}, {"frequency_cm-1": 117, "symmetry": "E2g", "relative_intensity": null, "raman_active": true, "kinetic_energy": "Ba 99%"}, {"frequency_cm-1": 117, "symmetry": "A2u (∥ c)", "relative_intensity": 3, "raman_active": false, "kinetic_energy": "Ba 61%, Tc 27%"}, {"frequency_cm-1": 126, "symmetry": "A2g", "relative_intensity": null, "raman_active": false, "kinetic_energy": "O 100%"}, {"frequency_cm-1": 133, "symmetry": "E1u (⊥ c)", "relative_intensity": 10, "raman_active": false, "kinetic_energy": "Ba 54%, Tc 30%, O 16%"}, {"frequency_cm-1": 134, "symmetry": "E2u", "relative_intensity": null, "raman_active": false, "kinetic_energy": "Ba 46%, Tc 33%, O 21%"}, {"frequency_cm-1": 135, "symmetry": "E1g", "relative_intensity": null, "raman_active": true, "kinetic_energy": "O 54%, Ba 32%"}, {"frequency_cm-1": 155, "symmetry": "B2u", "relative_intensity": null, "raman_active": false, "kinetic_energy": "Tc 76%, O 20%"}, {"frequency_cm-1": 156, "symmetry": "E2g", "relative_intensity": null, "raman_active": true, "kinetic_energy": "O 66%, Tc 18%, Ba 16%"}, {"frequency_cm-1": 165, "symmetry": "B1g", "relative_intensity": null, "raman_active": false, "kinetic_energy": "Tc 78%, O 20%"}, {"frequency_cm-1": 177, "symmetry": "E2g", "relative_intensity": null, "raman_active": true, "kinetic_energy": "O 59%, Tc 33%"}, {"frequency_cm-1": 186, "symmetry": "B2g", "relative_intensity": null, "raman_active": false, "kinetic_energy": "O 100%"}, {"frequency_cm-1": 191, "symmetry": "B1u", "relative_intensity": null, "raman_active": false, "kinetic_energy": "O 100%"}, {"frequency_cm-1": 215, "symmetry": "E1u (⊥ c)", "relative_intensity": 0, "raman_active": false, "kinetic_energy": "O 55%, Tc 43%"}, {"frequency_cm-1": 222, "symmetry": "A1g", "relative_intensity": null, "raman_active": true, "kinetic_energy": "Tc 83%"}, {"frequency_cm-1": 255, "symmetry": "B2u", "relative_intensity": null, "raman_active": false, "kinetic_energy": "Tc 90%"}, {"frequency_cm-1": 256, "symmetry": "E1g", "relative_intensity": null, "raman_active": true, "kinetic_energy": "Tc 67%, O 32%"}, {"frequency_cm-1": 257, "symmetry": "A2u (∥ c)", "relative_intensity": 0, "raman_active": false, "kinetic_energy": "Tc 85%"}, {"frequency_cm-1": 263, "symmetry": "A2g", "relative_intensity": null, "raman_active": false, "kinetic_energy": "O 100%"}, {"frequency_cm-1": 267, "symmetry": "E2u", "relative_intensity": null, "raman_active": false, "kinetic_energy": "Tc 93%"}, {"frequency_cm-1": 288, "symmetry": "A1u", "relative_intensity": null, "raman_active": false, "kinetic_energy": "O 100%"}, {"frequency_cm-1": 288, "symmetry": "E1u (⊥ c)", "relative_intensity": 1, "raman_active": false, "kinetic_energy": "O 71%, Tc 29%"}, {"frequency_cm-1": 295, "symmetry": "E2u", "relative_intensity": null, "raman_active": false, "kinetic_energy": "O 89%"}, {"frequency_cm-1": 310, "symmetry": "B1u", "relative_intensity": null, "raman_active": false, "kinetic_energy": "O 100%"}, {"frequency_cm-1": 326, "symmetry": "E2u", "relative_intensity": null, "raman_active": false, "kinetic_energy": "O 72%, Tc 28%"}, {"frequency_cm-1": 334, "symmetry": "E1u (⊥ c)", "relative_intensity": 6, "raman_active": false, "kinetic_energy": "O 77%, Tc 23%"}, {"frequency_cm-1": 335, "symmetry": "A2u (∥ c)", "relative_intensity": 31, "raman_active": false, "kinetic_energy": "O 72%, Tc 28%"}, {"frequency_cm-1": 344, "symmetry": "E2g", "relative_intensity": null, "raman_active": true, "kinetic_energy": "O 84%, Tc 16%"}, {"frequency_cm-1": 353, "symmetry": "E1u (⊥ c)", "relative_intensity": 23, "raman_active": false, "kinetic_energy": "O 83%, Tc 17%"}, {"frequency_cm-1": 357, "symmetry": "E1g", "relative_intensity": null, "raman_active": true, "kinetic_energy": "O 97%"}, {"frequency_cm-1": 358, "symmetry": "E2g", "relative_intensity": null, "raman_active": true, "kinetic_energy": "O 100%"}, {"frequency_cm-1": 367, "symmetry": "B1g", "relative_intensity": null, "raman_active": false, "kinetic_energy": "O 97%"}, {"frequency_cm-1": 380, "symmetry": "A1g", "relative_intensity": null, "raman_active": true, "kinetic_energy": "O 95%"}, {"frequency_cm-1": 385, "symmetry": "B2u", "relative_intensity": null, "raman_active": false, "kinetic_energy": "O 85%"}, {"frequency_cm-1": 423, "symmetry": "E2u", "relative_intensity": null, "raman_active": false, "kinetic_energy": "O 97%", "motion": "stretches Tc–O"}, {"frequency_cm-1": 426, "symmetry": "E1g", "relative_intensity": null, "raman_active": true, "kinetic_energy": "O 97%", "motion": "stretches Tc–O"}, {"frequency_cm-1": 446, "symmetry": "A2u (∥ c)", "relative_intensity": 44, "raman_active": false, "kinetic_energy": "O 87%", "motion": "stretches Tc–O"}, {"frequency_cm-1": 523, "symmetry": "E1u (⊥ c)", "relative_intensity": 100, "raman_active": false, "kinetic_energy": "O 83%, Tc 17%", "motion": "stretches Tc–O"}, {"frequency_cm-1": 548, "symmetry": "B1g", "relative_intensity": null, "raman_active": false, "kinetic_energy": "O 85%", "motion": "stretches Tc–O"}, {"frequency_cm-1": 550, "symmetry": "E2g", "relative_intensity": null, "raman_active": true, "kinetic_energy": "O 84%, Tc 16%", "motion": "stretches Tc–O"}, {"frequency_cm-1": 570, "symmetry": "E2u", "relative_intensity": null, "raman_active": false, "kinetic_energy": "O 97%", "motion": "stretches Tc–O"}, {"frequency_cm-1": 595, "symmetry": "E1u (⊥ c)", "relative_intensity": 19, "raman_active": false, "kinetic_energy": "O 97%", "motion": "stretches Tc–O"}, {"frequency_cm-1": 614, "symmetry": "B2u", "relative_intensity": null, "raman_active": false, "kinetic_energy": "O 88%", "motion": "stretches Tc–O"}, {"frequency_cm-1": 617, "symmetry": "A1g", "relative_intensity": null, "raman_active": true, "kinetic_energy": "O 91%", "motion": "stretches Tc–O"}, {"frequency_cm-1": 630, "symmetry": "A2u (∥ c)", "relative_intensity": 18, "raman_active": false, "kinetic_energy": "O 97%", "motion": "stretches Tc–O"}, {"frequency_cm-1": 635, "symmetry": "E1g", "relative_intensity": null, "raman_active": true, "kinetic_energy": "O 99%", "motion": "stretches Tc–O"}, {"frequency_cm-1": 641, "symmetry": "E2g", "relative_intensity": null, "raman_active": true, "kinetic_energy": "O 99%", "motion": "stretches Tc–O"}, {"frequency_cm-1": 702, "symmetry": "B2u", "relative_intensity": null, "raman_active": false, "kinetic_energy": "O 95%", "motion": "stretches Tc–O"}, {"frequency_cm-1": 734, "symmetry": "B1g", "relative_intensity": null, "raman_active": false, "kinetic_energy": "O 98%", "motion": "stretches Tc–O"}, {"frequency_cm-1": 739, "symmetry": "A1g", "relative_intensity": null, "raman_active": true, "kinetic_energy": "O 98%", "motion": "stretches Tc–O"}]}, "ground_state": {"method": "r²SCAN", "program": "dft", "energy_above_hull_meV_per_atom": 0, "magnetic_order": "antiferromagnetic"}, "notes_on_the_results": {"notes": ["The Born charges, as means over directions and each element's atoms, are 2.94 for Ba, 5.36 for Tc and −2.77 for O. A line's dipole needn't follow from the mean Born charges, since their principal values run from −5.66 to −1.47 for O.", "The remaining notes are on the crystal's structure and ground state.", "Without a U, the gap in r²SCAN of a compound with moments on an open d shell can be several times too narrow."]}, "run_times": {"this_property": ["r²SCAN finite-difference Γ-point phonons with their ground state (30 atoms, 50 k-points, spin-polarised): 11 min on 16 vCPUs (Intel Xeon).", "r²SCAN single point with Berry-phase polarisation, 15 runs (30 atoms, 50 k-points, spin-polarised): 15 to 52 s each on 16 vCPUs (Intel Xeon), summing to 8.3 min.", "HSE06 single point (30 atoms, 18 k-points, spin-polarised): 77 s on 16 vCPUs (Intel Xeon).", "HSE06 DFPT permittivity and Born charges with their ground state (30 atoms, 18 k-points, further k-points of its own for the field's response, spin-polarised): 13 min on 32 vCPUs (Intel Xeon).", "Together these used 12 vCPU-hours."]}}